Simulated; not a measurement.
{"formula": "LaIr3B2", "space_group": "P6/mmm", "property": "surface energy and work function", "of": {"face": "(1 0 -1 0)", "termination": "half a plane of LaIr, with B at 1.61 Å beneath it as cut"}, "method": {"name": "r²SCAN on a slab", "program": "dft", "known_error": "In our r²SCAN tests, work functions were 0.2 eV too low on average and up to 0.7 (37 faces of 16 crystals), and five elements' mean surface energies within 21% of measurement; compounds' are untested."}, "notes": ["The surface stress is rough: in our test on one face of a metal, it went from 0.8 to 1.9 N/m with the mesh and the thickness.", "The cut leaves half of one plane on each side, and a face that ends in a whole plane can have very different values.", "The slab is bare and stoichiometric. A learned potential (PET-OMat) chose its cut and starting positions, from which r²SCAN relaxed it. A reconstruction may have been missed, and no other thickness was tried.", "The values leave out spin–orbit coupling."], "structure": {"cell": {"a": 5.567, "c": 3.104}, "sites": [["La", "1a", 0, 0, 0], ["Ir", "3g", 0.5, 0, 0.5], ["B", "2c", "1/3", "2/3", 0]], "relaxed_in": "r²SCAN", "starting_structure": "a measured one from the Crystallography Open Database", "slab": {"atoms": 36, "thickness_A": 14.5, "surface_cell": {"a": 5.57, "b": 6.21, "gamma": 90.0}}}, "values": {"surface_energy_J_per_m2": 2.27, "work_function_eV": 3.28, "tensile_surface_stress_averaged_over_directions_N_per_m": 2.2, "outer_atoms_move_out_from_slab_middle_A": {"La": -0.28, "Ir": -0.2}}, "ground_state": {"method": "r²SCAN", "program": "dft", "energy_above_hull_meV_per_atom": 41, "magnetic_order": "none"}, "notes_on_the_results": {"notes": ["The cut breaks 34.7 La–Ir (3.19 Å), 17.4 Ir–Ir (2.78 to 3.10 Å), 17.4 La–B (3.21 Å), 11.6 Ir–B (2.23 Å) and 5.8 La–La (3.10 Å) bonds per nm², for the two new faces together.", "Another cut of this face gives 2.24 J/m², as the mean of its two sides."]}, "run_times": {"this_property": ["The learned potential PET-OMat, first guess at the structure, which DFT may not use (6 atoms): 8 s on 4 vCPUs (Intel Xeon).", "The learned potential PET-OMat, screening and relaxations of candidate slabs, 3 runs (at most 112 atoms): from 31 s (1 face) to 3.3 min (11 faces) on 16 vCPUs, summing to 4.9 min.", "r²SCAN relaxation in a fixed cell, 6 runs (cell with vacuum): from 24 s (18 atoms, 84 k-points, 5 steps) to 2.1 min (60 atoms, 24 k-points, 6 steps) on 16 vCPUs (AMD EPYC), summing to 8.0 min.", "r²SCAN single point, 8 runs: from 16 s (12 atoms, 1,260 k-points) to 2.1 min (60 atoms, 60 k-points, cell with vacuum) on 16 vCPUs (AMD EPYC), summing to 8.5 min.", "r²SCAN single point, 3 runs: from 37 s (6 atoms, 2,500 k-points) to 71 s (12 atoms, 1,260 k-points) on 4 vCPUs (AMD EPYC), summing to 2.5 min.", "Together these used 5.9 vCPU-hours.", "These runs were for 6 cuts of its faces together."]}}